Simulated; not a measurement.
{"series": "A film of a wurtzite-type crystal (0001), 8 cation planes thick, at the polar bulk's lattice, between V(110) electrodes", "what_changes": "the film", "about": "These values are gathered from the members' own records, and the series may have further members that aren't given here. A pair of members is compared in the methods that have both. The methods disagree on it if two put it in opposite orders, each by more than any stated margin, and it's otherwise too close to tell if one is within that margin. Signs are counted likewise. A percentage is null where the mean size is within the margin. Agreement between methods doesn't show that they're right.", "quantities": [{"quantity": "the electron barrier at the top electrode, with the polarisation pointing towards it, with HSE06's band edges, in eV", "methods_and_checks": ["Each is a shorted, periodic stack at 0 K, relaxed in r²SCAN+rVV10 in VASP from one domain, with interfaces that the learned potential PET-MAD proposed. The other methods are single points on that structure. The electrodes are strained onto the film, by amounts and in cells that can differ between members. An alloy is one ordered arrangement. A stack with an electrode of pure Fe, Co or Ni has collinear spin, and any other has no spin, even if it's magnetic. A barrier is the distance from the Fermi level to the film's band edge, extrapolated to its outermost cations along the straight line of the electrostatic potential at its middle's atoms, whose slope is the field. In a polar (001) fluorite that line is fitted with a tail from each face, which falls to 31% a plane, so its field is the one that the middle would have without the faces' distortions. The values with HSE06's edges are r²SCAN+rVV10's, moved by HSE06's shift of the edge in the film's bulk, so for one bulk their changes are r²SCAN+rVV10's own. These ideal interfaces miss our marks against measured ones, which are rough, oxidised and full of defects. Our 52 barriers with HSE06's edges are a mean of 0.6 eV (28%) off, counting three that we couldn't calculate as wholly wrong, and their changes between electrodes 0.47 eV (94%), with 71% of signs right. In GaN the Fermi level always came out too near the valence band, by up to 1.2 eV. In our own tests, HSE06 in the whole stack differed from its edges alone by a mean of 0.15 eV, and by up to 0.7 (25%). An electrode twice as thick moved two stacks' barriers by up to 0.07 eV (3%), and Quantum ESPRESSO matched VASP's PBEsol barriers to a mean of 0.01 eV (under 1%). Faces of nearly the same energy can have very different barriers, and the search can miss a lower one. Between HfO₂, Hf₀.₅Zr₀.₅O₂ and ZrO₂ on one electrode, beyond the usual shift between those films, 30% of the barriers differed by over 0.25 eV (14% of their mean), and the worst by 2.5 eV, which can reverse the change on switching. So such a difference may come from the face that was found, and not from the film or electrode."], "members": [{"member": "AlN", "note": "Its cell has 67 Å², with an electrode strained by up to 5%.", "HSE06's edges on r²SCAN+rVV10's line-up": 3.0}, {"member": "Al₀.₇₅Sc₀.₂₅N", "note": "Its cell has 72 Å², with an electrode strained by up to 5%. ", "HSE06's edges on r²SCAN+rVV10's line-up": 2.08}, {"member": "GaN", "note": "Its cell has 70 Å², with an electrode strained by up to 4%. The film is reconstructed at the face that the polarisation points towards, which can move a barrier by several tenths of an eV. It has doubts on carriers that may spill into the film in r²SCAN+rVV10. ", "HSE06's edges on r²SCAN+rVV10's line-up": 1.57}]}, {"quantity": "the electron barrier at the top electrode, with the polarisation pointing towards it, in eV", "methods_and_checks": ["Each is a shorted, periodic stack at 0 K, relaxed in r²SCAN+rVV10 in VASP from one domain, with interfaces that the learned potential PET-MAD proposed. The other methods are single points on that structure. The electrodes are strained onto the film, by amounts and in cells that can differ between members. An alloy is one ordered arrangement. A stack with an electrode of pure Fe, Co or Ni has collinear spin, and any other has no spin, even if it's magnetic. A barrier is the distance from the Fermi level to the film's band edge, extrapolated to its outermost cations along the straight line of the electrostatic potential at its middle's atoms, whose slope is the field. In a polar (001) fluorite that line is fitted with a tail from each face, which falls to 31% a plane, so its field is the one that the middle would have without the faces' distortions. These ideal interfaces miss our marks against measured ones, which are rough, oxidised and full of defects. Our 52 barriers with HSE06's edges are a mean of 0.6 eV (28%) off, counting three that we couldn't calculate as wholly wrong, and their changes between electrodes 0.47 eV (94%), with 71% of signs right. In GaN the Fermi level always came out too near the valence band, by up to 1.2 eV. In our own tests, HSE06 in the whole stack differed from its edges alone by a mean of 0.15 eV, and by up to 0.7 (25%). An electrode twice as thick moved two stacks' barriers by up to 0.07 eV (3%), and Quantum ESPRESSO matched VASP's PBEsol barriers to a mean of 0.01 eV (under 1%). Faces of nearly the same energy can have very different barriers, and the search can miss a lower one. Between HfO₂, Hf₀.₅Zr₀.₅O₂ and ZrO₂ on one electrode, beyond the usual shift between those films, 30% of the barriers differed by over 0.25 eV (14% of their mean), and the worst by 2.5 eV, which can reverse the change on switching. So such a difference may come from the face that was found, and not from the film or electrode."], "members": [{"member": "AlN", "note": "Its cell has 67 Å², with an electrode strained by up to 5%.", "r²SCAN+rVV10": 2.9, "PBEsol": 2.41, "LDA": 2.49, "RPBE": 2.5}, {"member": "Al₀.₇₅Sc₀.₂₅N", "note": "Its cell has 72 Å², with an electrode strained by up to 5%. ", "r²SCAN+rVV10": 1.74, "PBEsol": 1.44, "LDA": 1.38, "RPBE": 1.57}, {"member": "GaN", "note": "Its cell has 70 Å², with an electrode strained by up to 4%. The film is reconstructed at the face that the polarisation points towards, which can move a barrier by several tenths of an eV. It has doubts on carriers that may spill into the film in r²SCAN+rVV10. ", "r²SCAN+rVV10": 1.2, "PBEsol": 0.9, "LDA": 0.95, "RPBE": 0.97}], "agreement": {"margin": 0.05, "all methods": {"on_each_member's_sign": {"agree": 3, "disagree": 0}, "on_each_pair's_order": {"agree": 3, "disagree": 0}}, "PBEsol against r²SCAN+rVV10": {"on_each_member's_sign": {"agree": 3, "disagree": 0}, "on_each_pair's_order": {"agree": 3, "disagree": 0}, "mean_difference": -0.363, "mean_absolute_difference_as_percent_of_the_mean_size": 18.7, "mean_absolute_difference_in_changes_between_members_as_percent_of_their_mean_size": 11.2}, "LDA against r²SCAN+rVV10": {"on_each_member's_sign": {"agree": 3, "disagree": 0}, "on_each_pair's_order": {"agree": 3, "disagree": 0}, "mean_difference": -0.34, "mean_absolute_difference_as_percent_of_the_mean_size": 17.5, "mean_absolute_difference_in_changes_between_members_as_percent_of_their_mean_size": 9.4}, "RPBE against r²SCAN+rVV10": {"on_each_member's_sign": {"agree": 3, "disagree": 0}, "on_each_pair's_order": {"agree": 3, "disagree": 0}, "mean_difference": -0.267, "mean_absolute_difference_as_percent_of_the_mean_size": 13.7, "mean_absolute_difference_in_changes_between_members_as_percent_of_their_mean_size": 13.5}}}, {"quantity": "the electron barrier at the top electrode, with the polarisation pointing away from it, with HSE06's band edges, in eV"}, {"quantity": "the electron barrier at the top electrode, with the polarisation pointing away from it, in eV"}, {"quantity": "the upward polarisation in the film's middle, as a share of the bulk's at the same strain, after relaxing from the upward state", "methods_and_checks": ["Each is a shorted, periodic stack at 0 K, relaxed in r²SCAN+rVV10 in VASP from one domain, with interfaces that the learned potential PET-MAD proposed. The other methods are single points on that structure. The electrodes are strained onto the film, by amounts and in cells that can differ between members. An alloy is one ordered arrangement. A stack with an electrode of pure Fe, Co or Ni has collinear spin, and any other has no spin, even if it's magnetic. The barriers' changes on switching also miss our mark. Eight are a mean of 0.7 eV (130%) from measured ones, which is worse than guessing no change. SrRuO₃'s screening length on BaTiO₃ is 2.1 and 3.4 times two measured ones. An electrode twice as thick moved two stacks' changes by 0.05 eV (14 and 10%). Faces of nearly the same energy can have very different barriers, and the search can miss a lower one. Between HfO₂, Hf₀.₅Zr₀.₅O₂ and ZrO₂ on one electrode, beyond the usual shift between those films, 30% of the barriers differed by over 0.25 eV (14% of their mean), and the worst by 2.5 eV, which can reverse the change on switching. So such a difference may come from the face that was found, and not from the film or electrode."], "members": [{"member": "AlN", "note": "Its cell has 67 Å², with an electrode strained by up to 5%.", "r²SCAN+rVV10": 1.02}, {"member": "Al₀.₇₅Sc₀.₂₅N", "note": "Its cell has 72 Å², with an electrode strained by up to 5%. ", "r²SCAN+rVV10": 1.02}, {"member": "GaN", "note": "Its cell has 70 Å², with an electrode strained by up to 4%. The film is reconstructed at the face that the polarisation points towards, which can move a barrier by several tenths of an eV. It has doubts on carriers that may spill into the film in r²SCAN+rVV10. ", "r²SCAN+rVV10": 1.02}]}, {"quantity": "the top electrode's electron barrier with the polarisation pointing away from it, less that with it pointing towards it, in eV"}, {"quantity": "the top electrode's effective screening length, in Å"}, {"quantity": "the field along the polarisation, in MV/cm"}]}